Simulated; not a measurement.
{"series": "Crystals of M(C5Me5)(C7H15N2)(Me)2 (C5Me5 is Cc1c(C)c(C)[c-](C)c1C; C7H15N2 is CCN=C[N-]C(C)(C)C; Me is [CH3-])", "what_changes": "the metal M, or the crystal's form", "about": "These values are gathered from the members' own records, and the series may have further members that aren't given here. A pair of members is compared in the methods that have both. The methods disagree on it if two put it in opposite orders, each by more than any stated margin, and it's otherwise too close to tell if one is within that margin. Signs are counted likewise. A percentage is null where the mean size is within the margin. Agreement between methods doesn't show that they're right.", "quantities": [{"quantity": "the static energy of sublimation, in kJ/mol", "methods_and_checks": ["Plane-wave PAW DFT in VASP 6.6.1, at 520 eV, without spin–orbit coupling. rev-vdW-DF2 relaxed the crystal, with its cell and in its starting symmetry unless a mode at Γ proved clearly unstable, and the free molecule. r²SCAN-D4, r²SCAN+rVV10 and, in all but the dearest crystals, PBE0-D4 are single points on those structures. The compound is taken to stay this crystal and to evaporate whole: melting, other crystal forms, the loss of a ligand and decomposition weren't calculated, so a value doesn't show that it can be sublimed. In a check against measurements, rev-vdW-DF2 met our marks for enthalpies and temperatures, but missed our mark for changes between like compounds. They're mostly halides, carbonyls, cyclopentadienyls and β-diketonates, with no amide or alkoxide. Some vibrations, single points and gases' shapes were redone after its first scores. On 69 measured crystals the enthalpy's mean error was 13% in rev-vdW-DF2, 13% in r²SCAN-D4, 19% in r²SCAN+rVV10 and 11% in PBE0-D4, with biases of +8%, +3%, +17% and +3%. Part of that is the measurements', as two of one compound differ by 13% on average, in the 39 that have several. In rev-vdW-DF2 the change between 92 like pairs was off by 14 kJ/mol (81% of its mean size), with the right sign in 40 of the 53 changes of 10 kJ/mol or more. On 29, the kelvins at which a measured pressure is reached were off by 8%, 12%, 8% and 12%, in that order of methods, and the pressures by a mean 1.0, 1.6, 1.0 and 1.7 powers of ten. For the 16 metal-organics, hypothetical packings included, log10 of the calculated pressure over the measured one averaged +1.2, +1.9, +0.1 and +2.4, and 9 M(acac)3's entropies of sublimation were 12 to 20% too high, which r²SCAN+rVV10's high enthalpies offset. Hypothetical packings were off by 24% in 25 enthalpies and 15% in 6 temperatures, in rev-vdW-DF2. The worst temperature, ZrBr4's, was off by -44%."], "members": [{"member": "Ti(C5Me5)(C7H15N2)(Me)2 in P2_1/c, hypothetical, packed as its analogue in COD 4063033", "rev-vdW-DF2": 128.0, "r²SCAN-D4": 111.1, "r²SCAN+rVV10": 132.9, "PBE0-D4": 100.2}, {"member": "Zr(C5Me5)(C7H15N2)(Me)2 in P2_1/c, COD 4063033", "rev-vdW-DF2": 132.2, "r²SCAN-D4": 114.8, "r²SCAN+rVV10": 137.9, "PBE0-D4": 104.2}, {"member": "Hf(C5Me5)(C7H15N2)(Me)2 in P2_1/c, hypothetical, packed as its analogue in COD 4063033", "rev-vdW-DF2": 132.1, "r²SCAN-D4": 114.0, "r²SCAN+rVV10": 137.4, "PBE0-D4": 103.9}], "agreement": {"margin": 2.0, "all methods": {"on_each_member's_sign": {"agree": 3, "disagree": 0}, "on_each_pair's_order": {"agree": 2, "disagree": 0, "too_close_to_tell": 1}}, "r²SCAN-D4 against rev-vdW-DF2": {"on_each_member's_sign": {"agree": 3, "disagree": 0}, "on_each_pair's_order": {"agree": 2, "disagree": 0, "too_close_to_tell": 1}, "mean_difference": -17.5, "mean_absolute_difference_as_percent_of_the_mean_size": 13.4, "mean_absolute_difference_in_changes_between_members_as_percent_of_their_mean_size": 28.6}, "r²SCAN+rVV10 against rev-vdW-DF2": {"on_each_member's_sign": {"agree": 3, "disagree": 0}, "on_each_pair's_order": {"agree": 2, "disagree": 0, "too_close_to_tell": 1}, "mean_difference": 5.3, "mean_absolute_difference_as_percent_of_the_mean_size": 4.1, "mean_absolute_difference_in_changes_between_members_as_percent_of_their_mean_size": 19.0}, "PBE0-D4 against rev-vdW-DF2": {"on_each_member's_sign": {"agree": 3, "disagree": 0}, "on_each_pair's_order": {"agree": 2, "disagree": 0, "too_close_to_tell": 1}, "mean_difference": -28.0, "mean_absolute_difference_as_percent_of_the_mean_size": 21.4, "mean_absolute_difference_in_changes_between_members_as_percent_of_their_mean_size": 9.5}}}]}